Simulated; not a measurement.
{"formula": "SnO", "space_group": "P4/nmm", "property": "a dopant's or impurity's charge states, levels and formation energy", "of": {"defect": "H on O's site"}, "series": ["Guests on O's site in SnO (P4/nmm)", "H on O's site in different crystals"], "results": {"r²SCAN+rVV10": {"method": {"name": "r²SCAN+rVV10 supercell at one k-point, searched from several starting structures in PBEsol, corrected for its size, and set against HSE06's band edges, with the energies of the states that are stable or nearly so from a larger supercell of 100 atoms at four k-points", "program": "VASP 6.6.1 for the supercells and the alignment of the band edges, and our DFT code for the host's permittivities, gap in HSE06 and competing phases, with our own scripts for the search, the relaxations and the size correction", "known_error": "As it's run here, 16 levels of single donors were 0.12 eV from measured ones on average, or 39% of their mean depth. It gave no value for 4 more, which may be the harder ones. For impurities of all sorts it missed our pass mark in Ge, since it lacked over a fifth of the levels and it often mistook the change from one guest to another: 29 levels were 24% of the gap off on average, and mostly too high. The tests of the method as it's run here weren't blind: the calculation, and our rules for which values count, were refined after results on those cases had been seen, though nothing was fitted to them. With earlier builds and no larger supercell, a blind test missed our pass mark on 20 donors, whose depths were 0.15 eV from measured ones on average (75% of the mean depth). Formation energies were checked only for 8 interstitial 3d metals in Si, and were 0.43 eV (16%) from measured ones on average, and mostly too low.", "formation_energies": "They are VASP's, all lowered by 0.08 eV, which is our DFT code's difference from it on single points at a charge of +1, each with its own elements. That is because VASP's PAW files here are lighter."}, "values": {"host_band_gap_in_HSE06_eV": 0.27, "stable_charges": [1, 0], "further_charges_may_be_stable": true, "transition_levels": [{"charges": "+1/0", "rests_on": "a hydrogen-like model with r²SCAN's band mass", "above_valence_band_eV": 0.26, "below_conduction_band_eV": 0.01, "kind": "shallow donor"}], "formation_energy_with_fermi_level_at_valence_band_top_eV": {"+1": 1.6, "0": 1.86}, "formation_energy_with_fermi_level_in_mid_gap_eV": 1.74, "growth_for_these_energies": {"favours_the_defect": "most", "chemical_potentials_from_elements_at_0_K_eV": {"H": -0.71, "O": -2.93}, "in_equilibrium_with": ["the phases into which the crystal would decompose, in its place", "H₂ gas at 1000 K and 1 bar", "elemental Sn", "solid SnO₂ from the Materials Project"]}}, "bader_charges": {"method": "Bader's partition of r²SCAN+rVV10's density in our DFT code, on VASP's structures and spins, in units of e. They are usually much smaller than formal charges.", "by_the_cell's_charge": {"+1": {"guest": -0.54, "atom_that_it_replaces": -1.33, "nearest_neighbours": [{"element": "Sn", "count": 4, "mean_charge": 1.26, "in_the_perfect_crystal": 1.33}, {"element": "O", "count": 4, "mean_charge": -1.32, "in_the_perfect_crystal": -1.33}]}}}, "second_code": {"method": "Our DFT code repeated the stable states in r²SCAN+rVV10 as single points on VASP's structures and spins, with its own PAW files and its own energies of the elements. It then searched each for a lower electronic state, with the spin free and the atoms held. The structures, the band edges, any change in a larger supercell and any hydrogen-like estimate are taken from the first calculation, so those aren't checked.", "formation_energy_from_the_elements_in_mid_gap": {"VASP_eV": 4.04, "dft_eV": 3.96, "difference_as_percent": -2.0}, "search_by_charge": {"+1": "It found no state more than 0.05 eV lower."}}}, "HSE06": {"method": {"name": "HSE06 supercell at one k-point, with the atoms relaxed from where r²SCAN+rVV10 left them after a search in PBEsol, and corrected for its size, with r²SCAN+rVV10's changes of energy in a larger supercell of 100 atoms at four k-points", "program": "Our DFT code, after the semilocal runs in VASP 6.6.1, with our own scripts for the search, the relaxations and the size correction", "known_error": "As it's run here, 19 levels of single donors were 0.10 eV from measured ones on average, or 32% of their mean depth. It gave no value for 1 more, which may be the harder ones. For impurities of all sorts it missed our pass mark in Ge, since it lacked over a fifth of the levels and it often mistook the change from one guest to another: 30 levels were 24% of the gap off on average, and mostly too high. The tests of the method as it's run here weren't blind: the calculation, and our rules for which values count, were refined after results on those cases had been seen, though nothing was fitted to them. With an earlier build of VASP, no larger supercell and the atoms held, a blind test missed our pass mark on 20 donors, whose depths were 0.13 eV from measured ones on average (59% of the mean depth)."}, "values": {"host_band_gap_eV": 0.33, "stable_charges": [1, 0], "further_charges_may_be_stable": true, "transition_levels": [{"charges": "+1/0", "rests_on": "a hydrogen-like model with r²SCAN's band mass", "above_valence_band_eV": 0.32, "below_conduction_band_eV": 0.01, "kind": "shallow donor"}]}}, "DD-RSH-CAM": {"method": {"name": "DD-RSH-CAM supercell at one k-point, with the atoms relaxed from where r²SCAN+rVV10 left them after a search in PBEsol, and corrected for its size, with r²SCAN+rVV10's changes of energy in a larger supercell of 100 atoms at four k-points", "program": "Our DFT code, after the semilocal runs in VASP 6.6.1, with our own scripts for the search, the relaxations and the size correction", "known_error": "As it's run here, 20 levels of single donors were 0.15 eV from measured ones on average, or 50% of their mean depth, and mostly too deep. For impurities of all sorts it missed our pass mark in Ge, since it lacked over a fifth of the levels and it often mistook the change from one guest to another: 30 levels were 23% of the gap off on average, and mostly too high. The tests of the method as it's run here weren't blind: the calculation, and our rules for which values count, were refined after results on those cases had been seen, though nothing was fitted to them. With an earlier build of VASP, no larger supercell and the atoms held, a blind test missed our pass mark on 17 donors, whose depths were 0.19 eV from measured ones on average (79% of the mean depth)."}, "values": {"host_band_gap_eV": 0.56, "stable_charges": [1, 0], "further_charges_may_be_stable": true, "transition_levels": [{"charges": "+1/0", "rests_on": "a hydrogen-like model with r²SCAN's band mass", "above_valence_band_eV": 0.55, "below_conduction_band_eV": 0.01, "kind": "shallow donor"}]}}}, "agreement": "The functionals r²SCAN+rVV10, HSE06 and DD-RSH-CAM agree that this defect can turn positive (a donor level), and that it is stable at a charge of +1 and 0. A level counts here however deep it is, and needn't dope the crystal. Further charges may be stable in each. The one level that can be compared is (+1/0): r²SCAN+rVV10, HSE06 and DD-RSH-CAM make it shallow by the same hydrogen-like model, and differ by 2% of the gap. These results aren't independent: the hybrids start from r²SCAN+rVV10's structures and spins, or from each other's, and try no other charge, and r²SCAN+rVV10 takes HSE06's band edges.", "formation_energy_from_the_elements_in_mid_gap": {"about": "The guest comes from its element at 0 K, and any atom that it replaces returns to its own, so no compound limits their chemical potentials. The Fermi level is in the middle of HSE06's gap, and each method has its own lowest charge there. The elements have r²SCAN's structures and magnetic orders in each method, but for weak moments and moves worth under 0.05 eV, and any change that r²SCAN found in a larger supercell is added in each. Unless it's noted otherwise, the r²SCAN and rev-vdW-DF2 values are VASP's, shifted by our DFT code's difference from it on single points in r²SCAN. The HSE06 value comes from the same code and supercells as its levels, with no dispersion forces. The rev-vdW-DF2 value comes from single points in VASP on r²SCAN's structures and spins, at each charge within 0.5 eV of the lowest in r²SCAN. HSE06's and rev-vdW-DF2's formation energies haven't been checked against measurements.", "r²SCAN+rVV10": {"program": "VASP, shifted towards our DFT code", "charge": 1, "energy_eV": 3.96}, "HSE06": {"program": "our DFT code", "charge": 1, "energy_eV": 3.61, "by_charge_with_fermi_level_at_valence_band_top_eV": {"+1": 3.45}}, "rev-vdW-DF2": {"program": "VASP, shifted towards our DFT code", "charge": 1, "energy_eV": 3.79}, "agreement": {"on_the_sign": "they agree", "spread_eV": 0.35, "spread_as_percent_of_the_mean_size": 9}}, "explaining_quantities": {"about": "These are for the first supercell, and the charges that came out stable, except those whose energy is only an estimate. Each functional relaxes from the last one's structure, and stops once it's predicted to gain under 8 meV more (16 in r²SCAN, after its first step), so distances may be a few hundredths of an Å off its own minimum, or still the last one's. One k-point can split bonds that should be equal, by as much as 6% for a soft centre in a narrow gap, and so a splitting of that size doesn't show a real distortion. A guest's move off its site may be false too. Orbitals are Kohn–Sham ones at the supercell's one k-point, which misses the band edges, and count from that functional's own valence-band top with no correction for the cell's charge, so they aren't transition levels. The nearest atoms needn't all be bonded.", "host_band_edges_on_r²SCAN+rVV10's_structure_with_the_mean_potentials_aligned": {"r²SCAN+rVV10": {"valence_band_top_eV": 0.0, "conduction_band_bottom_eV": 0.03}, "HSE06": {"valence_band_top_eV": -0.16, "conduction_band_bottom_eV": 0.11}}, "host_static_permittivity_in_r²SCAN_principal_values": [12.6, 22.2, 22.2], "r²SCAN+rVV10": {"moments_and_shares": "within VASP's atomic spheres", "nearest_atoms_of_the_replaced_atom_Å": {"Sn": [2.22, 2.22, 2.22, 2.22], "O": [2.68, 2.68, 2.68, 2.68]}, "by_charge": {"+1": {"no_atom_moved_in_this_functional": true, "nearest_atoms_Å": {"Sn": [2.23, 2.27, 2.28, 2.31], "O": [2.61, 2.62, 2.63, 2.64]}, "guest_off_its_site_Å": 0.06, "largest_move_of_a_host_atom_Å": 0.1, "the_cell's_moment_μB": 0, "highest_filled_orbital": {"eV": -0.36, "percent_on_the_guest": 0}, "lowest_empty_orbital": {"eV": 1.01, "percent_on_the_guest": 0}}}}, "HSE06": {"moments_and_shares": "Hirshfeld's and Voronoi's, in our DFT code", "nearest_atoms_of_the_replaced_atom_Å": {"Sn": [2.21, 2.21, 2.21, 2.21], "O": [2.68, 2.68, 2.68, 2.68]}, "by_charge": {"+1": {"nearest_atoms_Å": {"Sn": [2.22, 2.27, 2.28, 2.33], "O": [2.61, 2.62, 2.62, 2.65]}, "guest_off_its_site_Å": 0.08, "largest_move_of_a_host_atom_Å": 0.09, "the_cell's_moment_μB": 0, "highest_filled_orbital": {"eV": -0.41, "percent_on_the_guest": 1}, "lowest_empty_orbital": {"eV": 1.41, "percent_on_the_guest": 3}}}}, "DD-RSH-CAM": {"moments_and_shares": "Hirshfeld's and Voronoi's, in our DFT code", "nearest_atoms_of_the_replaced_atom_Å": {"Sn": [2.2, 2.2, 2.2, 2.2], "O": [2.68, 2.68, 2.68, 2.68]}, "by_charge": {"+1": {"nearest_atoms_Å": {"Sn": [2.22, 2.27, 2.29, 2.34], "O": [2.63, 2.64, 2.64, 2.66]}, "guest_off_its_site_Å": 0.08, "largest_move_of_a_host_atom_Å": 0.09, "the_cell's_moment_μB": 0, "highest_filled_orbital": {"eV": -0.39, "percent_on_the_guest": 2}, "lowest_empty_orbital": {"eV": 1.64, "percent_on_the_guest": 3}}}}}, "structure": {"host": {"relaxed_in": "r²SCAN+rVV10", "relaxed_by": "our DFT code", "origin_choice": 2, "cell": {"a": 3.795, "c": 4.767}, "sites": [["Sn", "2c", 0.25, 0.25, 0.2403], ["O", "2a", 0.75, 0.25, 0]], "starting_structure": "a measured one from the Crystallography Open Database"}, "defect_in_r²SCAN+rVV10": {"supercell_vectors_Å": [[7.589, -3.795, 4.767], [3.795, 7.589, -4.767], [-3.795, 7.589, 4.767]], "the_16_nearest_atoms_from_the_guest_by_charge_Å": {"+1": [["Sn", 0.02, 1.92, -1.14], ["Sn", -1.91, -0.01, 1.21], ["Sn", 0.01, -1.97, -1.15], ["Sn", 1.95, -0.02, 1.23], ["O", 1.87, 1.83, 0.06], ["O", -1.83, -1.88, 0.05], ["O", -1.86, 1.87, 0.03], ["O", 1.85, -1.87, 0.04], ["O", -3.79, -0.01, 0.11], ["O", 0.04, 3.79, -0.01], ["O", 3.83, -0.03, 0.15], ["O", 0.01, -3.84, -0.03], ["Sn", 1.9, -0.04, -3.57], ["Sn", -1.87, 0.0, -3.59], ["Sn", 0.01, 1.88, 3.67], ["Sn", 0.01, -1.93, 3.68]]}}}, "notes": {"on all the methods": ["Charges from +1 to −1 were calculated, in a supercell of 48 atoms whose images lie 9.7 Å apart. There, at one mean-value k-point, away from Γ, VASP relaxed 14 defect structures with PBEsol, and then, with r²SCAN+rVV10, the best at each charge that the defect held. A relaxation stops, often at its first step in the second functional, once it is predicted to gain under 4 meV more in the first or 8 meV in the second (16 after its first step), and that gain is counted. One that runs out of steps may have up to 50 meV left. The size correction (after Kumagai and Oba) uses a static permittivity of 13 to 22 by axis. That permittivity may not be converged. Of the structures in PBEsol, 4 began from random distortions, at a charge of +1. Where PBEsol left other forms near the best there, the lowest few were relaxed in r²SCAN+rVV10 too. That stage found no clearly lower state that is counted.", "At a charge of −1 the extra electrons spread widely from each of the search's usual starting structures that settled in PBEsol, whose conduction band lies too low. So four distorted starting structures were relaxed again at a k-point where that band lies 0.36 eV higher. None gave a settled structure with those electrons localised in the gap. A DX centre isn't ruled out.", "With so narrow a gap in r²SCAN the bands are far from parabolic, so the band mass is rough, and so is a shallow level's depth.", "Only the nearest neighbours are listed, so longer bonds may be left out.", "Every value leaves out spin–orbit coupling.", "The host was relaxed with its symmetry kept. On a coarser k-mesh that both codes took, VASP's gap with the supercell's PAW files differs from our DFT code's in HSE06 by +0.017 eV (+6.2%), and in DD-RSH-CAM by +0.030 eV (+8.4%).", "DD-RSH-CAM's share of exact exchange comes from the electronic permittivity in r²SCAN, and wasn't made self-consistent. Fitted to the screening in the random-phase approximation on r²SCAN's bands, its inverse range is 1.30 Å⁻¹.", "The search can still miss a lower structure. In 91 settled defects of a random sample, twelve further random starting structures at each charge that they held lowered the least energy at some Fermi level by over 0.1 eV in 11, in r²SCAN's first supercell. The median of those falls was 0.4 eV (17% of the gap), and the largest 1.9 eV. Counting unstable charges too, 27 of 424 states fell by over 0.1 eV. This record's values include no such further random structures.", "To scale any error here, 0.1 eV is 37% of this crystal's gap in HSE06. The tests and other runs of ours that the methods' notes cite mostly used earlier builds of the programs."], "on r²SCAN+rVV10": ["Aligned by the mean electrostatic potential, HSE06's valence-band top lies 0.16 eV below r²SCAN+rVV10's, and its conduction-band bottom 0.08 eV above r²SCAN+rVV10's, whose gap is 0.03 eV with the supercell's settings. Since its bands meet or nearly do, r²SCAN+rVV10's edges needn't be the same states as HSE06's, so whatever rests on them is rough. Unless it is said below, a deep level stays put while those edges move, so its depth changes by that edge's shift.", "With r²SCAN+rVV10, VASP also relaxed the states that are stable or nearly so in a larger supercell, of 100 atoms whose images lie 12.3 Å apart, and corrected them likewise. That changed their energies by +0.01 eV at +1. In that cell they and the perfect crystal were last relaxed with four k-points in place of one, which by itself changed their energies by up to 0.03 eV. The results include those changes, while the structures are the first cell's. Any other charge takes the change of the nearest one that was repeated. Counting from the valence-band top, the first cell alone gave (+1/0) shallow, about 0.011 eV from the conduction-band bottom by a hydrogen-like model.", "The level (+1/0) is shallow: no deeper state of its electron was found by a search that began in PBEsol, and a hydrogen-like model with a calculated band mass of 0.28 free-electron masses binds it by roughly 0.011 eV.", "At a charge of +1, it has 4 Sn at 2.23 to 2.31 Å and 4 O at 2.63 Å, where O had 4 Sn at 2.22 Å and 4 O at 2.68 Å.", "These energies put the crystal 40 meV per atom above its competing phases of other formulas, so it is taken as level with them, which narrows the chemical potentials' range or fixes them.", "H₂ and O₂ are taken as no richer than at 1000 K and 1 bar, and all else is at 0 K. ", "The chemical potentials rest on energies at 0 K in r²SCAN+rVV10, by our DFT code, of the elements, the host and any competing phases, each relaxed within its symmetry and searched for lower magnetic states in small cells. Those phases were picked from lists of known and predicted crystals by earlier calculations and learned potentials' estimates, so one may have been missed. Unmeasured cells that seem to be only the host with a little of the guest weren't counted."], "on HSE06": ["Our DFT code then relaxed the perfect cell and two of the defect's structures in HSE06, on the same lattice but without dispersion forces. The perfect cell's atoms moved by up to 0.02 Å, which gained 0.05 eV, and the defect's structures were given the same moves beforehand. The valence-band top and the gap of 0.33 eV are HSE06's by our DFT code for the crystal's own cell, whose atoms were relaxed likewise, but on a k-mesh and with its symmetry kept. That widened the gap by 0.06 eV.", "At each structure's end our DFT code searched for a lower electronic state, with the net spin free. The atoms were held in that search, so it can miss a state that is lower only once they have moved. For the states that count it found none more than 0.03 eV lower.", "With r²SCAN+rVV10, VASP also relaxed the states that are stable or nearly so in a larger supercell, of 100 atoms whose images lie 12.3 Å apart, and corrected them likewise. That changed their energies by +0.01 eV at +1. In that cell they and the perfect crystal were last relaxed with four k-points in place of one, which by itself changed their energies by up to 0.03 eV. HSE06 wasn't run in that cell, and its energies at those charges are given the same changes. Any other charge takes the change of the nearest one that was repeated.", "As the Fermi level rises through the gap, the defect's charge goes from +1 to 0. (+1/0) is shallow: no deeper state of its electron was found, and a hydrogen-like model with a calculated band mass of 0.28 free-electron masses binds it by roughly 0.011 eV. No negative state was found to be stable in the gap.", "Counting from the valence-band top, the study from r²SCAN+rVV10's energies, in HSE06's gap of 0.27 eV on r²SCAN's structure, has (+1/0) shallow, about 0.011 eV from the conduction-band bottom by a hydrogen-like model.", "At a charge of +1, it has 4 Sn at 2.22 to 2.33 Å and 4 O at 2.61 to 2.65 Å, where O had 4 Sn at 2.21 Å and 4 O at 2.68 Å.", "In HSE06 some of the charge is in a band at a charge of 0, so that state is left out.", "The defect's own relaxation in HSE06 gained 0.01 eV at +1.", "These further numbers aren't settled. A state at a charge of 0 isn't counted, since some of the charge is in a band. If it is counted, then by HSE06's own states, at +1 and 0, (+1/0) lies 0.76 eV inside the conduction band. The energy of so spread an electron depends on the cell. At its one k-point, the perfect crystal's lowest empty level lies 1.14 eV above the conduction-band bottom, and the electron gains up to 0.16 eV by exchange with itself.", "A shallow level's depth isn't the hybrid's own, since the model takes the mass and permittivity that the study in r²SCAN used."], "on DD-RSH-CAM": ["Our DFT code then relaxed the perfect cell and two of the defect's structures in DD-RSH-CAM, on the same lattice but without dispersion forces. The perfect cell's atoms moved by up to 0.03 Å, which gained 0.26 eV, and the defect's structures were given the same moves beforehand. The valence-band top and the gap of 0.56 eV are DD-RSH-CAM's by our DFT code for the crystal's own cell, whose atoms were relaxed likewise, but on a k-mesh and with its symmetry kept. That widened the gap by 0.20 eV. DD-RSH-CAM's share of exact exchange falls from 100% at short range to 13% at long range, which is the inverse of the crystal's electronic permittivity, and is half way between at 0.4 Å.", "At each structure's end our DFT code searched for a lower electronic state, with the net spin free. The atoms were held in that search, so it can miss a state that is lower only once they have moved. For the states that count it found none more than 0.03 eV lower.", "With r²SCAN+rVV10, VASP also relaxed the states that are stable or nearly so in a larger supercell, of 100 atoms whose images lie 12.3 Å apart, and corrected them likewise. That changed their energies by +0.01 eV at +1. In that cell they and the perfect crystal were last relaxed with four k-points in place of one, which by itself changed their energies by up to 0.03 eV. DD-RSH-CAM wasn't run in that cell, and its energies at those charges are given the same changes. Any other charge takes the change of the nearest one that was repeated.", "As the Fermi level rises through the gap, the defect's charge goes from +1 to 0. (+1/0) is shallow: no deeper state of its electron was found, and a hydrogen-like model with a calculated band mass of 0.28 free-electron masses binds it by roughly 0.011 eV. No negative state was found to be stable in the gap.", "Counting from the valence-band top, the study from r²SCAN+rVV10's energies, in HSE06's gap of 0.3 eV, has (+1/0) shallow, about 0.011 eV from the conduction-band bottom by a hydrogen-like model.", "At a charge of +1, it has 4 Sn at 2.22 to 2.34 Å and 4 O at 2.63 to 2.66 Å, where O had 4 Sn at 2.20 Å and 4 O at 2.68 Å.", "In DD-RSH-CAM some of the charge is in a band at a charge of 0, so that state is left out.", "The defect's own relaxation in DD-RSH-CAM gained 0.02 eV at +1.", "These further numbers aren't settled. A state at a charge of 0 isn't counted, since some of the charge is in a band. If it is counted, then by DD-RSH-CAM's own states, at +1 and 0, (+1/0) lies 0.65 eV inside the conduction band. The energy of so spread an electron depends on the cell. At its one k-point, the perfect crystal's lowest empty level lies 1.17 eV above the conduction-band bottom, and the electron gains up to 0.26 eV by exchange with itself.", "A shallow level's depth isn't the hybrid's own, since the model takes the mass and permittivity that the study in r²SCAN used. In our tests on oxides of Zn, Cd or main-group metals, DD-RSH-CAM's gap was usually wider than the measured one, in nine of them by 0.7 eV on average. So this gap may be too wide, and levels may lie nearer one edge or both than is given."]}, "run_times": ["HSE06 single point, with a search for lower states, in our DFT code (48 atoms): 269 s on 8 vCPUs (Intel Xeon).", "HSE06 relaxation, with a search for lower states, in our DFT code, 3 runs (48 atoms): 318 to 518 s each on 8 vCPUs (AMD EPYC, Intel Xeon).", "HSE06 band edges of the host in our DFT code (4 atoms): 5 s on 16 vCPUs (AMD EPYC).", "HSE06 relaxation of the host's own cell in our DFT code (4 atoms): 30 s on 8 vCPUs (Intel Xeon).", "HSE06 band edges of the host in our DFT code (4 atoms): 15 s on 8 vCPUs (AMD EPYC).", "DD-RSH-CAM single point, with a search for lower states, in our DFT code (48 atoms): 415 s on 8 vCPUs (Intel Xeon).", "DD-RSH-CAM relaxation, with a search for lower states, in our DFT code, 3 runs (48 atoms): 260 to 706 s each on 8 vCPUs (AMD EPYC, Intel Xeon).", "DD-RSH-CAM band edges of the host in our DFT code (4 atoms): 12 s on 16 vCPUs (AMD EPYC).", "DD-RSH-CAM relaxation of the host's own cell in our DFT code (4 atoms): 20 s on 8 vCPUs (AMD EPYC).", "DD-RSH-CAM band edges of the host in our DFT code (4 atoms): 45 s on 8 vCPUs (Intel Xeon).", "HSE06 single point of a reference in our DFT code, 2 runs (2 atoms): 5 to 10 s each on 8 vCPUs (AMD EPYC).", "r²SCAN+rVV10 single point, with a search for lower states, in our DFT code, 2 runs (48 atoms): 30 to 44 s each on 8 vCPUs (AMD EPYC, Intel Xeon).", "r²SCAN+rVV10 single point of a reference in our DFT code, 2 runs (2 atoms): 4 to 19 s each on 8 vCPUs (AMD EPYC)."]}